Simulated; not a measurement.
{"formula": "K4SnBr6", "space_group": "R-3c", "property": "refractive index and optical absorption", "method": {"name": "r²SCAN+rVV10 by independent particles, moved to HSE06's gap, without excitons, local fields, phonons or spin–orbit coupling", "program": "dft", "known_error": "In our tests on 54 crystals with direct gaps over 1.2 eV, it missed the refractive index measured below the gap by 3% on average, while Abbe numbers were about a quarter too high, and absorption near the edge was often only half the measured."}, "notes": ["The onsets rest on HSE06's gap, which is too narrow in such halides, and leave out excitons, which lower a real edge and so take back part of that error. In our tests on five, that gap lay from 1.5 eV under the measured edge of absorption to 0.3 above it.", "Coordinates of k are in the reciprocal axes of the conventional cell.", "The remaining notes are on the crystal's structure and ground state.", "The gap of a halide in r²SCAN+rVV10 is typically 25 to 35% too narrow, by our tests.", "With spin–orbit coupling a gap in r²SCAN+rVV10 is usually too narrow, so it needn't be nearer the real one than the gap without."], "caution": "Some of these results are doubtful; see the notes after them.", "structure": {"cell": {"a": 12.849, "c": 15.661}, "sites": [["K", "6a", 0, 0, 0.25], ["K", "18e", 0.3847, 0, 0.25], ["Sn", "6b", 0, 0, 0], ["Br", "36f", 0.0346, 0.2017, 0.3903]], "relaxed_in": "r²SCAN+rVV10", "starting_structure": "a calculated one from the Alexandria database"}, "values": {"refractive_index_at_long_wavelengths": 1.85, "electronic_permittivity": 3.43, "refractive_index_at_589_nm": 1.92, "birefringence_at_long_wavelengths": 0.004, "birefringence_at_589_nm": 0.005, "abbe_number": 16, "onset_of_direct_absorption_at_1_per_μm_eV": 4.11, "onset_above_band_gap_eV": 0.03, "onset_of_direct_absorption_at_10_per_μm_eV": 4.16, "direct_absorption_at_589_nm_per_μm": 0, "efficiency_of_an_ideal_solar_cell_0.5_μm_thick_by_direct_absorption_percent": 0.0}, "ground_state": {"method": "r²SCAN+rVV10", "program": "dft", "energy_above_hull_meV_per_atom": 15, "magnetic_order": "none"}, "notes_on_the_results": {"notes": ["Every transition is moved up by 0.47 eV, which makes the least direct gap 4.11 eV, as in HSE06. The band gap in HSE06 is 4.07 eV, and without phonons nothing is absorbed between the two.", "The transition across r²SCAN+rVV10's least direct gap, at a point near k = (0.04, 0, 1.25), is weak: its Kane energy 2|p|²/m is 0.46 eV, as a mean over polarisations (0.69 across c and 0.00 along c). That is summed over the 2 transitions within about 0.03 eV of the lowest. The first transition at that point whose mean Kane energy is 1 eV or more lies 0.03 eV higher. But absorption is strong just above that gap, so the transition across the least direct gap doesn't describe the edge.", "The polarisations' onsets lie close together: their spread, from where one reaches 1 per μm to where all do, is 0.04 eV.", "Up to 11 eV, the mean ε₂, smoothed by 0.1 eV, has peaks of 5.6 at 4.3 eV, 5.4 at 5.9 eV and 3.9 at 9.1 eV.", "Spin–orbit coupling, which is left out, narrows the least direct gap by 0.22 eV, and may move the onsets by as much."]}, "run_times": {"this_property": ["HSE06 single point with band energies (22 atoms, 2×2×2 k-mesh, bands at 2 k-points): 16 s on 16 vCPUs (AMD EPYC).", "r²SCAN+rVV10 single point with independent-particle optics (22 atoms, 3×3×3 k-mesh, 220 bands, k·p interpolation between the k-points): 42 s on 4 vCPUs (AMD EPYC).", "r²SCAN+rVV10 single point with independent-particle optics (22 atoms, 3×3×3 k-mesh, 1 k-point for the optics, 60 empty bands): 24 s on 4 vCPUs (AMD EPYC).", "Together these used 8.7 vCPU-minutes."]}}